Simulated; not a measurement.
{"formula": "Ba2P6O17", "space_group": "P2_1/c", "property": "spin–orbit splittings at the band edges", "method": {"name": "r²SCAN with spin–orbit coupling", "program": "dft", "known_error": "In our tests on 11 semiconductors with no atom heavier than tellurium, r²SCAN's split-off energies were typically 5% under the measured ones (in Carrier and Wei, arXiv:cond-mat/0403409), while its gaps are usually too narrow, and its spin splittings have had only one test against measurement (Sakano et al., arXiv:1205.3005)."}, "notes": ["The bands, and so the gap, were made self-consistent with spin–orbit coupling, with no atom moved.", "The crystal has an inversion, which with time reversal keeps every level twofold, so no band's spins are split.", "Coordinates of k are in the reciprocal axes of the conventional cell.", "The remaining notes are on the crystal's structure and ground state.", "The gap in r²SCAN is typically 20 to 30% too narrow, by our tests."], "caution": "The crystal's structure or ground state is in some doubt; see the notes after the results.", "structure": {"cell": {"a": 6.467, "b": 18.628, "c": 8.005, "beta": 109.6}, "sites": [["Ba", "4e", 0.418, 0.0773, 0.6535], ["P", "4e", 0.0155, 0.0314, 0.1879], ["P", "4e", 0.1581, 0.682, 0.0272], ["P", "4e", 0.1861, 0.6711, 0.4083], ["O", "2a", 0, 0, 0], ["O", "4e", -0.0393, 0.6362, 0.975], ["O", "4e", -0.0136, 0.6177, 0.3504], ["O", "4e", 0.0708, 0.7374, 0.4604], ["O", "4e", 0.1858, 0.5126, 0.2736], ["O", "4e", 0.2387, 0.0158, 0.3159], ["O", "4e", 0.2407, 0.6945, 0.2403], ["O", "4e", 0.3534, 0.6656, 0.9781], ["O", "4e", 0.381, 0.645, 0.5494]], "relaxed_in": "r²SCAN", "starting_structure": "a calculated one from the Materials Project"}, "values": {"r²SCAN_gap_without_the_coupling_eV": 6.02, "r²SCAN_gap_with_the_coupling_eV": 6.02, "valence_top_at": "near k = (0.17, 0, −0.5)", "conduction_bottom_at": "Γ", "valence_spin_splitting_meV": 0, "valence_spin_splitting_coefficient_α_eV_Å": 0, "conduction_spin_splitting_meV": 0, "conduction_spin_splitting_coefficient_α_eV_Å": 0}, "ground_state": {"method": "r²SCAN", "program": "dft", "energy_above_hull_meV_per_atom": 28, "magnetic_order": "none"}, "notes_on_the_results": {"notes": ["Without the coupling, neither edge is a threefold level that lies clear of the other bands, so no split-off energy is given.", "The remaining notes are on the crystal's structure and ground state.", "The crystal's relaxation moved far from the starting structure.", "The crystal lies 28 meV per atom above another structure of this formula, one from the Materials Project in space group P2_1."]}, "run_times": {"this_property": ["r²SCAN+SOC single point with band energies (50 atoms, 10 k-points, with a search for the band edges over many further k-points): 64 s on 16 vCPUs (Intel Xeon)."]}}